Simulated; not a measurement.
{"formula": "Hf3NbS8", "space_group": "R-3m", "property": "band gap", "method": {"name": "HSE06, without phonons or spin–orbit coupling", "program": "dft", "known_error": "In our tests HSE06 left no gap in two magnets that are measured to have one of about 1 eV or more."}, "notes": ["The calculation keeps the crystal's symmetry, so it could miss a gap that needs orbitals or charges to order, or atoms to pair.", "Spin–orbit coupling, which is left out, can open a gap in a partly filled 4d or 5d shell.", "An atomic sphere holds only a third to three quarters of a 4d or 5d ion's spin."], "caution": "The crystal's structure or ground state is in some doubt; see the notes after the results.", "values": {"band_gap_eV": 0.0, "sizes_of_the_largest_moments_within_atomic_spheres_μB": {"Nb": 0.56}}, "structure": {"cell": {"a": 7.155, "c": 17.963}, "sites": [["Hf", "9d", 0.5, 0, 0.5], ["Nb", "3b", 0, 0, 0.5], ["S", "6c", 0, 0, 0.248], ["S", "18h", 0.164, 0.836, 0.5809]], "relaxed_in": "r²SCAN+rVV10", "starting_structure": "a calculated one from the Alexandria database"}, "ground_state": {"method": "r²SCAN+rVV10", "program": "dft", "energy_above_hull_meV_per_atom": 52, "band_gap_eV": 0.0, "band_gap_with_spin_orbit_eV": 0.0, "magnetic_order": "antiferromagnetic"}, "notes_on_the_results": {"notes": ["The bands touch, cross or nearly do, so any gap is under 0.05 eV.", "The band edges aren't followed once the gap has closed, so how far the bands overlap or have crossed is unknown.", "The remaining notes are on the crystal's structure and ground state.", "The crystal's relaxation began in space group C2/m with 12 atoms in the primitive cell, and ended within 0.03 Å of the higher symmetry of space group R-3m.", "DFT often gives a metal weak moments that the real one lacks, so this one's may not be real.", "The ground state's Fermi level lies about 0.4 eV above a gap of about 0.6 eV, with 2 electrons between them for every 24 atoms."]}, "run_times": {"this_property": ["HSE06 single point with band energies, 2 runs (24 atoms, 32 k-points, bands at 4 k-points, spin-polarised): 1.8 to 2.6 min each on 32 vCPUs (AMD EPYC).", "PBEsol+U single point, 5 runs (24 atoms, 4 k-points, spin-polarised): 11 to 14 s each on 4 vCPUs (AMD EPYC), summing to 60 s.", "PBEsol+U search for the lowest filling of the orbitals (24 atoms, 4 k-points, spin-polarised, light settings): 2.2 min on 4 vCPUs (AMD EPYC).", "Together these used 2.6 vCPU-hours."]}}